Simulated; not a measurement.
{"material": "amorphous In₅₀Ga₂₈Zr₂₂ oxide", "family": "amorphous oxide semiconductors", "design": {"base": "In", "second": "Ga", "second_percent": 28, "third": "Zr", "third_percent": 22, "fourth": null, "fourth_percent": 0}, "nominal_atomic_percent": {"Ga": 10.73, "In": 19.16, "O": 61.69, "Zr": 8.43}, "method": "One cell of this glass, which learned potentials quenched from the melt and DFT then relaxed. One cell's values scatter about the glass's. Springs kept the hot anions from pairing. So fast a quench leaves more disorder than a real glass has, and the composition may really crystallise or unmix. VASP then calculated the cells in r²SCAN+rVV10 at one k-point, without spin. A cell counts as relaxed if no force is over 0.15 eV/Å. A learned potential proposes how the ions follow a strain or a field, and directions in which it slides are pinned. That can leave one cell's modulus a fifth too high. The moduli are Voigt's averages, an upper bound. Neighbours are counted within 1.32 times the cation's usual distance to its three nearest anions, and their means are over the cations. The mean bond length averages each kind of bond's median. The formation energy is from the elements' crystals and molecules, whose runs had their own cutoff and k-meshes, with no correction. The electrons' responses are plain r²SCAN's. The spectrum is of independent electrons on a finer mesh, with the empty bands raised by HSE06's shift. Tauc's line is fitted where α is 30,000 to 200,000 per cm, and no gap is given where it ends well below the cells' lowest transitions. The index is at 633 nm, from ε∞ in a finite field, with that spectrum's dispersion.", "check_against_measurements": {"summary": "Against measurements on dense films and bulk glasses of oxides and oxynitrides, this method's mean error, and its root-mean-square error in a change, were: density 1% low and 5% (45 cases); Young's modulus 18% low and 21% (29 cases); index 1% high and 3% (34 cases); dielectric constant κ 3% low and 37% (76 cases); Tauc gap 13% low and 23% (31 cases, and 1 with no value). Over amorphous materials of all sorts, they were 1% high and 2% for 50 bond lengths, and 1% high and 13% for 53 coordination numbers. No formation energy or thermal conductivity was compared.", "properties": {"density": {"bar": "met", "least_change_taken_as_resolved": "12%"}, "Young's modulus": {"bar": "missed, with an error in a change of 21% (23% among films), against a bar of 11% and 64% for predicting no change", "least_change_taken_as_resolved": "26%"}, "refractive index": {"bar": "missed, with an error in a change of 4.1% among films, against a bar of 3.5% and 19% for predicting no change", "least_change_taken_as_resolved": "7%"}, "dielectric constant κ": {"bar": "missed, with an error in a change of 37% (45% among films), against a bar of 15% and 90% for predicting no change", "least_change_taken_as_resolved": "57%"}, "mean bond length": {"bar": "missed, with an error in a change of 2.7% among films, against a bar of 2% and 22% for predicting no change", "least_change_taken_as_resolved": "4%"}, "mean coordination number": {"bar": "missed, with an error in a change of 13% (15% among films), against a bar of 10% and 69% for predicting no change", "least_change_taken_as_resolved": "17%"}}}, "atoms_in_the_cell": {"Ga": 11, "In": 19, "O": 63, "Zr": 9}, "density_g_per_cm3": 6.118, "youngs_modulus_gpa": 119.082, "mean_coordination": 5.641, "mean_bond_length_angstrom": 2.098, "formation_energy_ev_per_atom": -2.328, "bulk_modulus_gpa": 121.947, "shear_modulus_gpa": 44.525, "failures": [], "structure_from_the_learned_potential": {"cubic_cell_side_angstrom": 10.895, "positions_angstrom": {"Ga": [[10.488, 0.941, 9.703], [5.601, 7.529, 4.768], [4.05, 2.279, 5.4], [2.335, 6.265, 10.033], [8.123, 9.015, 9.702], [4.993, 10.317, 6.814], [3.938, 5.217, 3.883], [8.809, 7.858, 2.244], [4.299, 3.829, 0.366], [1.309, 3.607, 9.699], [0.149, 8.805, 10.751]], "In": [[5.784, 6.717, 10.656], [2.293, 3.017, 2.761], [0.118, 6.769, 8.208], [7.624, 3.295, 4.983], [7.101, 5.44, 2.355], [10.286, 1.262, 4.96], [9.78, 5.785, 5.176], [2.652, 10.878, 4.032], [9.367, 3.619, 7.699], [7.949, 3.422, 10.456], [2.046, 1.148, 7.522], [7.769, 10.215, 4.353], [7.582, 0.952, 7.572], [5.59, 2.019, 2.352], [2.168, 0.695, 0.613], [3.184, 9.225, 9.675], [9.624, 3.191, 2.432], [10.123, 9.426, 7.249], [10.864, 5.678, 0.999]], "O": [[8.8, 2.076, 6.289], [6.972, 7.643, 9.24], [3.407, 2.978, 7.035], [0.404, 5.268, 9.86], [5.59, 5.492, 8.199], [4.74, 10.068, 0.055], [8.838, 4.758, 1.16], [0.901, 2.027, 10.528], [0.376, 0.058, 8.241], [2.872, 3.795, 4.645], [3.569, 5.833, 5.909], [9.237, 2.075, 0.751], [1.005, 5.906, 5.063], [9.236, 2.081, 9.076], [8.994, 1.262, 3.338], [2.967, 6.707, 3.457], [1.526, 1.105, 2.558], [10.29, 7.663, 1.17], [0.935, 8.243, 6.737], [7.177, 7.375, 1.374], [4.284, 9.031, 7.912], [6.629, 0.201, 2.563], [9.254, 7.312, 6.87], [8.016, 4.899, 6.268], [3.988, 7.133, 9.622], [4.038, 8.302, 5.523], [4.637, 2.939, 9.592], [5.743, 2.92, 5.836], [5.573, 0.608, 8.224], [2.351, 5.86, 8.025], [3.978, 9.77, 2.663], [0.625, 4.03, 2.066], [3.623, 0.425, 6.067], [8.416, 10.161, 8.315], [6.568, 10.734, 5.952], [7.046, 3.4, 2.994], [10.133, 10.501, 0.074], [9.704, 3.733, 4.428], [6.209, 7.29, 6.496], [7.388, 9.837, 0.278], [3.939, 1.916, 0.902], [6.479, 8.667, 3.695], [1.672, 8.995, 3.774], [9.808, 8.231, 9.387], [2.757, 4.467, 10.494], [6.664, 1.773, 0.363], [3.002, 0.464, 9.407], [1.852, 9.52, 0.589], [8.902, 9.609, 2.65], [1.076, 3.056, 7.95], [9.531, 10.28, 5.48], [7.063, 2.891, 8.368], [4.594, 7.624, 1.316], [1.888, 6.705, 0.908], [1.351, 1.268, 5.418], [1.423, 7.956, 9.504], [8.768, 6.483, 3.483], [4.042, 4.116, 2.27], [6.002, 4.747, 0.414], [4.046, 1.619, 3.699], [10.732, 5.007, 7.008], [8.467, 5.044, 9.047], [5.674, 5.863, 3.926]], "Zr": [[5.111, 0.974, 10.115], [5.309, 3.56, 7.832], [2.085, 7.627, 5.177], [1.899, 4.552, 6.496], [7.638, 6.371, 7.705], [5.777, 9.258, 1.765], [4.344, 7.007, 7.445], [8.47, 0.339, 1.386], [2.76, 8.123, 2.072]]}}, "structure_relaxed_by_dft": {"cubic_cell_side_angstrom": 10.905, "positions_angstrom": {"Ga": [[10.494, 0.936, 9.703], [5.603, 7.544, 4.777], [4.05, 2.273, 5.409], [2.335, 6.265, 10.037], [8.136, 9.023, 9.715], [4.995, 10.31, 6.814], [3.942, 5.217, 3.913], [8.812, 7.871, 2.244], [4.301, 3.825, 0.369], [1.302, 3.606, 9.7], [0.156, 8.81, 10.765]], "In": [[5.785, 6.723, 10.669], [2.289, 3.019, 2.761], [0.122, 6.781, 8.211], [7.628, 3.305, 4.996], [7.105, 5.448, 2.359], [10.293, 1.271, 4.956], [9.791, 5.796, 5.178], [2.658, 10.883, 4.033], [9.397, 3.619, 7.709], [7.941, 3.432, 10.465], [2.051, 1.145, 7.533], [7.772, 10.256, 4.344], [7.591, 0.953, 7.573], [5.601, 2.017, 2.364], [2.185, 0.694, 0.61], [3.194, 9.231, 9.689], [9.628, 3.2, 2.432], [10.127, 9.44, 7.244], [10.865, 5.681, 0.997]], "O": [[8.812, 2.081, 6.29], [6.978, 7.647, 9.255], [3.399, 2.972, 7.056], [0.406, 5.281, 9.862], [5.607, 5.5, 8.216], [4.717, 10.098, 0.079], [8.844, 4.769, 1.161], [0.906, 2.017, 10.529], [0.389, 0.047, 8.247], [2.851, 3.782, 4.656], [3.604, 5.806, 5.905], [9.241, 2.084, 0.75], [1.013, 5.914, 5.072], [9.229, 2.072, 9.073], [8.978, 1.27, 3.346], [2.982, 6.722, 3.468], [1.533, 1.099, 2.554], [10.312, 7.672, 1.185], [0.942, 8.258, 6.751], [7.176, 7.386, 1.375], [4.296, 9.024, 7.933], [6.626, 0.198, 2.554], [9.264, 7.326, 6.879], [8.03, 4.907, 6.281], [3.998, 7.128, 9.625], [4.038, 8.312, 5.551], [4.651, 2.932, 9.594], [5.747, 2.917, 5.844], [5.587, 0.578, 8.233], [2.359, 5.888, 8.009], [3.971, 9.77, 2.675], [0.627, 4.017, 2.042], [3.62, 0.423, 6.076], [8.441, 10.18, 8.329], [6.576, 10.74, 5.956], [7.039, 3.416, 3.009], [10.123, 10.504, 0.067], [9.714, 3.744, 4.427], [6.221, 7.293, 6.505], [7.373, 9.857, 0.266], [3.951, 1.919, 0.904], [6.489, 8.685, 3.702], [1.668, 9.0, 3.775], [9.82, 8.223, 9.403], [2.766, 4.459, 10.476], [6.674, 1.784, 0.368], [3.016, 0.468, 9.416], [1.851, 9.526, 0.594], [8.907, 9.629, 2.645], [1.057, 3.057, 7.94], [9.529, 10.302, 5.482], [7.053, 2.888, 8.361], [4.591, 7.644, 1.301], [1.888, 6.688, 0.914], [1.347, 1.258, 5.422], [1.433, 7.962, 9.513], [8.771, 6.489, 3.486], [4.036, 4.129, 2.278], [6.009, 4.746, 0.419], [4.051, 1.614, 3.698], [10.751, 5.016, 7.01], [8.471, 5.036, 9.057], [5.685, 5.879, 3.923]], "Zr": [[5.134, 0.974, 10.119], [5.306, 3.572, 7.833], [2.081, 7.642, 5.18], [1.904, 4.551, 6.501], [7.647, 6.382, 7.716], [5.779, 9.265, 1.774], [4.343, 7.001, 7.459], [8.485, 0.339, 1.373], [2.751, 8.124, 2.068]]}}, "run_times": ["melt and quench on the learned potential PET-MAD-S 1.6 (with VASP's single points, to correct its pressure), 6 runs (99 to 102 atoms): 2,902 to 4,766 s each on 16 vCPUs (AMD EPYC).", "r²SCAN+rVV10 relaxation in VASP, 6 runs (99 to 102 atoms): 2,574 to 8,181 s each on 16 vCPUs (AMD EPYC, Intel Xeon).", "r²SCAN response to a field in VASP, 4 runs (99 to 102 atoms): 1,965 to 3,353 s each on 16 vCPUs (AMD EPYC).", "r²SCAN+rVV10 force constants in VASP, 4 runs (99 to 102 atoms): 1,801 to 3,160 s each on 16 vCPUs (AMD EPYC).", "r²SCAN+rVV10 elastic constants in VASP, 6 runs (99 to 102 atoms): 2,610 to 3,713 s each on 16 vCPUs (AMD EPYC).", "HSE06 levels in VASP, 4 runs (99 to 102 atoms): 355 to 460 s each on 16 vCPUs (AMD EPYC).", "r²SCAN optical spectrum in VASP, 4 runs (99 to 102 atoms): 1,709 to 4,287 s each on 16 vCPUs (AMD EPYC, Intel Xeon)."]}